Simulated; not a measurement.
{"formula": "EuAg2SnS4", "space_group": "I222", "property": "altermagnetism and spin splitting", "method": {"name": "r²SCAN", "program": "dft", "known_error": "Its classing of a given order agreed with a second analysis for all 137 antiferromagnets in our tests, so it is as sure as the calculated order and structure."}, "notes": ["These values belong to the calculated collinear order, which may well not be the real one, and another order would have others.", "In the calculated order, spins are opposed in all of the Eu–Eu pairs at 6.27 Å and in none at 6.93 Å. The real crystal's pattern can be another.", "The values leave out spin–orbit coupling.", "The remaining notes are on the crystal's structure and ground state.", "r²SCAN can make the volume of a compound of divalent Eu 5% too small.", "r²SCAN puts europium's filled 4f states too high, so the real gap may be much wider than r²SCAN's.", "The ground state's two gaps alone don't show whether spin–orbit coupling has inverted the bands.", "With spin–orbit coupling a gap in r²SCAN is usually too narrow, unless the bands are inverted, so it needn't be nearer the real one than the gap without.", "r²SCAN can choose the wrong magnetic order, or give one to a crystal that really has none."], "caution": "The crystal's structure or ground state is in some doubt; see the notes after the results.", "values": {"is_altermagnet": false, "largest_spin_moment_within_a_sphere_μB": 6.9}, "structure": {"cell": {"a": 6.927, "b": 7.088, "c": 7.686}, "sites": [["Ag", "4i", 0, 0, 0.3063], ["Eu", "2b", 0.5, 0, 0], ["Sn", "2d", 0, 0.5, 0], ["S", "8k", 0.2018, 0.3049, 0.1801]], "relaxed_in": "r²SCAN", "starting_structure": "a calculated one from the Open Quantum Materials Database"}, "ground_state": {"method": "r²SCAN", "program": "dft", "energy_above_hull_meV_per_atom": 42, "magnetic_order": "antiferromagnetic", "kind_of_order_is_decided_in_this_method": false}, "notes_on_the_results": {"notes": ["It isn't an altermagnet, since a translation takes one spin's atoms to the other's, which makes the two spins' bands the same at every k-point. None of the orders that were searched is one.", "The remaining notes are on the crystal's structure and ground state.", "The magnetic order is undecided, since the lowest states are too close to rank with confidence."]}}